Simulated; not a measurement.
{"formula": "Cd2NpI8", "space_group": "C2/m", "property": "electric field gradients and quadrupole couplings", "method": {"name": "r²SCAN+rVV10", "program": "dft", "known_error": "In our tests on 74 crystals, none a known magnet or with a U, 83 quadrupole couplings lay typically 10% from the measured ones, but small ones can be far off, and in four salts with nearly degenerate d orbitals Fe's Mössbauer splittings were mostly 1.6 to 3 times too large."}, "notes": ["The gradients are for atoms at rest. Vzz is the tensor's principal value of largest size. A coupling is the size of eQVzz/h, for the isotope's tabulated quadrupole moment Q (Stone, IAEA, INDC(NDS)-0833, 2021). A site's number counts its element's sites in the structure's order.", "Spin–orbit coupling is left out, which can move the gradients at and beside Np and I. In our tests it moved some heavy elements' by next to nothing, and Bi's in Bi₂Se₃ by over half.", "The gradients are those of the magnetic state, whose order, uneven filling of the orbitals or slight distortion can give a site a gradient or an asymmetry that the structure's symmetry forbids. Where it makes a site's atoms differ, the largest is given. An NQR line leaves out the hyperfine field of that order, which would split it.", "The remaining notes are on the crystal's structure and ground state.", "A partly filled 5f shell has several states in r²SCAN, and a calculation can end in one that is up to 0.1 eV per atom above the lowest, with another gap and another ranking of the magnetic orders.", "The ground state's moments on neptunium are the spins alone, without the orbital moments that spin–orbit coupling brings. The real moments on neptunium, and their order, may be quite different, or they may vanish.", "r²SCAN puts the filled 5f levels of neptunium too high and the empty ones too low, so the real gap may be much wider than r²SCAN's, as it was by 1.5 to 2 eV in our tests of three dioxides.", "r²SCAN+rVV10 can choose the wrong magnetic order, or give one to a crystal that really has none."], "caution": "Some of these results are doubtful; see the notes after them.", "structure": {"cell": {"a": 15.253, "b": 8.534, "c": 7.079, "beta": 90.82}, "sites": [["Cd", "4i", 0.1771, 0, 0.606], ["Np", "2a", 0, 0, 0], ["I", "4i", 0.1751, 0, 0.205], ["I", "4i", 0.3451, 0, 0.7226], ["I", "8j", 0.0725, 0.2512, 0.7482]], "relaxed_in": "r²SCAN+rVV10", "starting_structure": "a calculated one from the Alexandria database"}, "values": {"sites": {"Cd": {"Vzz_1e21_V_per_m2": -8.37, "asymmetry": 0.33}, "Np": {"Vzz_1e21_V_per_m2": null}, "I1": {"Vzz_1e21_V_per_m2": 29.7, "asymmetry": 0.84, "Vzz_axis": "at 15° to its shortest bond (to Cd)", "isotope": "127I", "quadrupole_coupling_size_MHz": 495, "highest_NQR_line_MHz": 134}, "I2": {"Vzz_1e21_V_per_m2": 51.1, "asymmetry": 0.03, "Vzz_axis": "towards a neighbouring Cd", "isotope": "127I", "quadrupole_coupling_size_MHz": 849, "highest_NQR_line_MHz": 255}, "I3": {"Vzz_1e21_V_per_m2": -26.1, "asymmetry": 0.7, "Vzz_axis": "at 89° to its shortest bond (to Cd)", "isotope": "127I", "quadrupole_coupling_size_MHz": 434, "highest_NQR_line_MHz": 121}}}, "ground_state": {"method": "r²SCAN+rVV10", "program": "dft", "energy_above_hull_meV_per_atom": 74, "magnetic_order": "antiferromagnetic", "kind_of_order_is_decided_in_this_method": false}, "notes_on_the_results": {"notes": ["In 10²¹ V/m², Vzz comes out as −3.84 (asymmetry 0.91) at Np. That isn't given as a value, since the f shell may be partly filled, and this calculation can't be relied on for which of its orbitals are filled.", "By Löwdin's projections, I1's p orbital along the axis of Vzz holds 1.67 electrons, and the two across it 1.81 each on average; I2's p orbital along the axis of Vzz holds 1.67 electrons, and the two across it 1.96 each on average; I3's p orbital along the axis of Vzz holds 1.85 electrons, and the two across it 1.70 each on average. These counts move charge from anions to cations, so they compare only between sites with like neighbours, and to about 0.03 electron. In our tests such counts followed large changes of a gradient, but not always those of about 10%.", "Where the asymmetry is near 1, Vzz's sign and axis say little.", "The remaining notes are on the crystal's structure and ground state.", "The ground state's band edges weren't searched for again with spin–orbit coupling, so its gap with that may be too wide."]}, "run_times": {"this_property": ["r²SCAN+rVV10 single point with electric field gradients (22 atoms, 48 k-points, spin-polarised): 11 min on 16 vCPUs (Intel Xeon).", "r²SCAN+rVV10 single point (22 atoms, 48 k-points, spin-polarised): 10 min on 16 vCPUs (Intel Xeon).", "Together these used 5.8 vCPU-hours."]}}